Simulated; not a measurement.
{"formula": "Ba2ZnMoO6", "space_group": "Fm-3m", "property": "point defect", "of": {"defect": "La on Ba's site"}, "method": {"name": "r²SCAN supercell at one k-point, searched from several starting structures in PBEsol, relaxed in VASP, given its energies by single points in our DFT code, corrected for its size, and set against HSE06's band edges", "program": "VASP 6.6.1 for the supercells' structures, with our DFT code for their energies, our DFT code for the band edges and the permittivity, and pydefect 0.10.1 for the correction", "known_error": "Twenty donors' levels were 0.15 eV from measured ones on average, but the seven deeper than 0.1 eV were 0.4 off and the worst 1.4; formation energies were 0.5 eV off for Schottky and Frenkel pairs, nearly all in halides, and a like calculation of neutral oxygen vacancies was 0.8 eV off. All those tests but the oxygen vacancies' had VASP's energies for the supercells, and not our DFT code's. The cells weren't relaxed again in our DFT code, which would usually change the energies only slightly. A capture's relaxation and emission peak are more sensitive to that."}, "notes": ["Charges from +1 to −1 were calculated, in a supercell of 60 atoms whose images lie 9.9 Å apart. There, at one mean-value k-point, away from Γ, VASP relaxed nine defect structures with PBEsol, and then, with r²SCAN, the best at each charge that the defect held. A relaxation stops, often at its first step in the second functional, once it is predicted to gain under 4 meV more in the first or 8 meV in the second, and that gain is counted. One that runs out of steps may have up to 50 meV left. The size correction (after Kumagai and Oba) uses a static permittivity of 39.", "Only the nearest neighbours are listed, so longer bonds may be left out. In such a compound of Mo, HSE06's gap may be too wide as well as too narrow, and the levels' depths err with it. The edges' error also passes into the formation energies of charged states, and of those with a shallow or localised carrier.", "The remaining notes are on the crystal's structure and ground state.", "The gap in r²SCAN is typically 20 to 30% too narrow, by our tests."], "caution": "Some of these results are doubtful; see the notes after them.", "values": {"host_band_gap_eV": 3.62, "stable_charges": [1, 0], "further_charges_may_be_stable": true, "transition_levels": [{"charges": "+1/0", "above_valence_band_eV": 3.06, "below_conduction_band_eV": 0.57, "kind": "electron localised at the defect"}], "formation_energy_with_fermi_level_at_valence_band_top_eV": {"+1": -2.66, "0": 0.4}, "formation_energy_with_fermi_level_in_mid_gap_eV": -0.85, "growth_for_these_energies": {"favours_the_defect": "most", "chemical_potentials_from_elements_at_0_K_eV": {"La": -4.32, "Ba": -2.83}, "in_equilibrium_with": ["solid ZnO from the Materials Project", "solid BaZn₁₃ from the Materials Project", "solid La₂O₃ from the Materials Project", "solid BaMoO₄ from the Materials Project"]}, "unpaired_electrons": {"+1": 0, "0": 1}, "capture_of_a_carrier": {"charge_before": 0, "captures": "hole", "zero_phonon_line_eV": 3.06, "relaxation_energy_eV": 0.83, "mean_phonon_energy_meV": 70, "huang_rhys_factor": 11.9, "classical_barrier_to_nonradiative_capture_eV": 1.48, "emission_peak_if_radiative_eV": 2.22, "emission_width_at_300_K_eV": 0.61}}, "structure": {"cell": {"a": 8.111}, "sites": [["Ba", "8c", 0.25, 0.25, 0.25], ["Zn", "4a", 0, 0, 0], ["Mo", "4b", 0.5, 0.5, 0.5], ["O", "24e", 0.2626, 0, 0]], "relaxed_in": "r²SCAN", "starting_structure": "a calculated one from the Materials Cloud three-dimensional crystals database, as copied in the data set Massive Atomic Diversity"}, "ground_state": {"method": "r²SCAN", "program": "our DFT code", "energy_above_hull_meV_per_atom": 0, "magnetic_order": "none"}, "notes_on_the_results": {"notes": ["Aligned by the mean electrostatic potential, HSE06's valence-band top lies 0.79 eV below r²SCAN's, and its conduction-band bottom 0.24 eV above r²SCAN's, whose gap is 2.59 eV with the supercell's settings. Unless it is said below, a deep level stays put while those edges move, so its depth changes by that edge's shift.", "The formation energies and levels are from single points in our DFT code with r²SCAN, at the same k-point, on the structures that VASP relaxed: the perfect cell's and the defect's at charges of +1 and 0, and also as the trapped electron distorts it. The elements' energies are our DFT code's too, as the chemical potentials are. The structures, the spins, the orbitals that decide which states count and the relaxation that follows a capture are VASP's. So are r²SCAN's own gap and band edges above, and the energy by which the perfect crystal traps a carrier, which therefore compares only roughly with the energies here.", "At the level (+1/0) the electron is localised on a single Mo (one with 6 O neighbours). Its energy is taken from the orbital that it fills, in the distorted cell with that orbital empty, since r²SCAN would spread it out, and moves with the conduction-band bottom from r²SCAN to HSE06. It isn't known whether the defect can turn negative, since no starting structure put a second electron into the first one's distortion.", "At a charge of +1, it has 12 O at 2.72 to 2.83 Å, where Ba had 12 O at 2.87 Å. At a charge of 0 the defect has the localised electron. 69% of its orbital is on one Mo, with 14% in all on two O nearby. The Mo's 6 bonds to O, of 1.91 to 1.94 Å, change by between −0.02 and +0.09 Å. Farther out, one La at 3.47 Å moves most, by 0.20 Å inwards.", "At a charge of 0 the defect can capture a hole from the valence-band top, which frees 3.06 eV. The atoms then move, by 2.7 amu^½ Å in mass-weighted distance, and give 0.83 eV to phonons, so the emission peaks at 2.22 eV. Of that relaxation, 0.37 eV is the correction for the cell's size, mostly for the ions' polarisation beyond it. The motion and its forces are only those within the cell. By the forces that set off that motion, the phonons' mean energy is 70 meV, and so the Huang–Rhys factor is 12. That makes the band 0.57 eV wide at half its height in the cold, and 0.61 eV at 300 K. The two states' parabolas cross 1.5 eV up, which is the classical barrier to capture without light. Any error in HSE06's gap passes into these energies. Stiff modes rule the phonons' mean energy, so the Huang–Rhys factor is a lower bound. The hole is taken from its band's edge, though by this method it first traps itself in this crystal, by 0.49 eV, which would lower the zero-phonon line by as much. In our tests in GaN, this method's emission peaks were 0.15 to 0.9 eV too low.", "Where La has a partly filled d or f shell, its levels are less sure, since r²SCAN misplaces such a shell. At a charge of −1 the extra electrons spread widely from each of the search's usual starting structures that settled in PBEsol, whose conduction band lies too low. A DX centre isn't ruled out.", "By this method an electron also traps itself in the perfect crystal, by 0.36 eV, so no more than the rest of its depth binds it to the defect.", "O₂ is taken as no richer than at 1000 K and 1 bar, and all else is at 0 K. With the Fermi level less than 2.66 eV above the valence-band top its energy is below zero, so it would form until it had pushed the Fermi level back."]}, "run_times": {"this_property": ["Our DFT code, r²SCAN single point, 5 runs: from 4 s (10 atoms, 4×4×4 k-mesh) to 50 s (60 atoms, 1 k-point, spin-polarised) on 4 vCPUs (Intel Xeon), summing to 2.2 min.", "Our DFT code, HSE06 single point with band energies (10 atoms, 4×4×4 k-mesh, bands at 2 k-points): 24 s on 16 vCPUs (AMD EPYC).", "Our DFT code, r²SCAN single point with band energies, 2 runs (10 atoms, 5×5×5 k-mesh): 4 s (bands at 4 k-points) and 5 s (bands at 16 k-points) on 4 vCPUs.", "Our DFT code, r²SCAN DFPT Γ-point phonons, permittivity and Born charges with their ground state (10 atoms, 5×5×5 k-mesh, further k-points of its own for the field's response): 19 s on 16 vCPUs (AMD EPYC).", "pydefect, finite-size charge corrections, 13 runs: 2 to 5 s each on 4 vCPUs (AMD EPYC), summing to 31 s.", "Its runs, timed or not, include those on the perfect crystal, and any on an element, but not those behind its hull of competing phases."]}}